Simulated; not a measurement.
{"formula": "CaZnIrO5", "space_group": "C2/c", "property": "magnetic ordering temperature, exchange couplings and magnons", "method": {"name": "r²SCAN linear response, with a classical Monte Carlo", "program": "The DFT code and UppASD 6.0.2"}, "notes": ["The spins are turned slightly, with all the electrons free to relax, and the energy is mapped on E = −Σ J e·e over pairs of unit vectors, so a positive J favours parallel spins.", "The magnons are from linear spin-wave theory without anisotropy.", "The Curie–Weiss temperature is much rougher than an ordering temperature, and can have the wrong sign where couplings compete.", "A coupling's neighbours are the number of such pairs that an atom of its first site has, on average.", "With the same couplings, quantum spins S would have mean-field and Curie–Weiss temperatures (S + 1)/S times as large as these classical ones.", "An element's sites are numbered as they come in the structure.", "The values leave out spin–orbit coupling.", "The remaining notes are on the crystal's structure and ground state.", "The ground state's band edges weren't searched for again with spin–orbit coupling, so its gap with that may be too wide. The ground state's two gaps alone don't show whether spin–orbit coupling has inverted the bands.", "With spin–orbit coupling a gap in r²SCAN is usually too narrow, unless the bands are inverted, so it needn't be nearer the real one than the gap without.", "The magnetic orders were compared without spin–orbit coupling, which is strong on Ir, and can change which is lowest.", "r²SCAN can choose the wrong magnetic order, or give one to a crystal that really has none."], "caution": "The crystal's structure or ground state is in some doubt; see the notes after the results.", "values": {"neel_temperature_K": 131, "mean_field_temperature_K": 170, "curie_weiss_temperature_K": -131, "model_keeps_the_order": true, "magnon_bandwidth_meV": 34, "fastest_magnon_speed_km_per_s": 15, "slowest_magnon_speed_km_per_s": 12, "mean_spins_with_what_they_induce_μB": {"Ir": 2.75}, "chief_couplings": [{"pair": "Ir–Ir", "distance_Å": 3.57, "neighbours": 2, "spins": "opposed", "J_meV": -8.0}, {"pair": "Ir–Ir", "distance_Å": 5.63, "neighbours": 2, "spins": "opposed", "J_meV": -6.4}, {"pair": "Ir–Ir", "distance_Å": 5.63, "neighbours": 2, "spins": "opposed", "J_meV": -3.8}, {"pair": "Ir–Ir", "distance_Å": 6.0, "neighbours": 4, "spins": "parallel", "J_meV": 0.39}, {"pair": "Ir–Ir", "distance_Å": 6.1, "neighbours": 2, "spins": "opposed", "J_meV": -1.0}, {"pair": "Ir–Ir", "distance_Å": 6.43, "neighbours": 2, "spins": "parallel", "J_meV": 0.4}, {"pair": "Ir–Ir", "distance_Å": 7.14, "neighbours": 2, "spins": "parallel", "J_meV": 0.7}, {"pair": "Ir–Ir", "distance_Å": 10.71, "neighbours": 2, "spins": "opposed", "J_meV": -0.5}, {"pair": "Ir–Ir", "distance_Å": 10.71, "neighbours": 4, "spins": "opposed", "J_meV": 0.0}]}, "structure": {"cell": {"a": 6.428, "b": 9.24, "c": 7.143, "beta": 111.55}, "sites": [["Ca", "4e", 0, 0.3434, 0.25], ["Zn", "4e", 0, 0.6863, 0.25], ["Ir", "4a", 0, 0, 0], ["O", "4e", 0, 0.0808, 0.25], ["O", "8f", 0.1131, 0.1871, 0.6022], ["O", "8f", 0.1946, 0.4453, 0.9433]], "relaxed_in": "r²SCAN", "starting_structure": "a calculated one from the Alexandria database"}, "ground_state": {"method": "r²SCAN", "program": "dft", "energy_above_hull_meV_per_atom": 42, "magnetic_order": "antiferromagnetic"}, "notes_on_the_results": {"notes": ["In this calculation it is an insulator, with a gap of 0.42 eV. That is judged on a k-mesh, between whose points so narrow a gap may close. The moments on O2 (0.23 μB) and O3 (0.21 μB) count as induced, and not as spins. Induced moments are by Hirshfeld's partitioning.", "All of one atom's couplings add up to: Ir +44.1 meV. In such a sum each counts as positive where it favours this order. The model fades them out between 7 and 14 Å, and each sum is of the faded ones, though the chief couplings are given whole. In the model, parallel spins lie 39 meV per spin above this order, with the structure held.", "In the model this order is stable against every small turn, so no spiral, canting or other order lies lower.", "The response is on a k-mesh of 90 points, with a smearing of 0.05 eV.", "Moments on 4d and 5d elements, here Ir, often shrink when they're turned far, which this model leaves out.", "The remaining notes are on the crystal's structure and ground state.", "Without a U, the gap in r²SCAN of a compound with moments on an open d shell can be several times too narrow."]}, "run_times": {"this_property": ["r²SCAN single point (32 atoms, 40 k-points, spin-polarised, light settings): 11 s on 16 vCPUs (AMD EPYC).", "r²SCAN single point with exchange couplings (32 atoms, 90 k-points, spin-polarised): 4.5 min on 16 vCPUs (Intel Xeon).", "UppASD, classical Heisenberg Monte Carlo temperature scan with the model's ground state and spin waves (4 spins and 212 couplings per cell, supercells of some thousands of spins): 86 s on 2 vCPUs (AMD EPYC).", "Together these used 77 vCPU-minutes."]}}